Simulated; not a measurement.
{"material": "monolayer h-BN on Td-WTe₂", "family": "monolayer boron nitride on conductors", "design": {"channel": "h-BN", "contact": "Td-WTe2", "face": null}, "system": "monolayer h-BN on Td-WTe₂", "channel": "h-BN", "contact": "Td-WTe₂", "contact_structure": "Td, of 1T′ sheets", "contact_face": "(001)", "method": "One unstrained sheet on a slab of the contact, relaxed in r²SCAN+rVV10 by our DFT code, with 0.1 eV of Gaussian smearing, from a structure that the learned potential PET-MAD had chosen and relaxed. The free sheet's HSE06 band edges, with spin–orbit shifts from r²SCAN in VASP, are placed by the electrostatic potential at the sheet's innermost atoms. The values are the cells' weighted mean.", "check_against_measurements": {"summary": "Against published spectra on nine clean conductors (graphite, and faces of Cu, Ni, Pt, Ir, Rh and Ru, such as those of Fernandez et al.), the hole barriers were all too low, by 0.49 eV on average. The change from one contact to another was 0.40 eV off (root mean square), against 0.93 for predicting no change, or 0.39 against 0.52 without Ni. Rh counts at the upper of its two bands, and Ru at an upper band that was read by eye from a figure of Brugger et al. (2008). With the value that they state, the change is 1.14 eV off, against 1.44. A tenth measured contact gave no result. The other properties, the metallic compounds and the layered conductors but graphite weren't compared. These figures are from single relaxations, with no second start close to the contact.", "properties": {"hole barrier": {"bar": "missed, with an error in a change of 1.14 eV if Ru counts at its source's own value, against a bar of 0.40 and 1.44 for predicting no change, though the least resolved change rests on the 0.40 eV that its upper band gives", "least_change_taken_as_resolved": "0.4 eV"}}}, "known_limit": "A grown sheet's large moiré, with its tightly and loosely bound regions, isn't represented. Free h-BN's calculated conduction edge lies at Γ and near the vacuum level, so it is probably a diffuse state outside the sheet, which a contact would move. It was shifted rigidly all the same. The barrier to the sheet's own band at K is about 0.5 eV higher.", "limits": "This is an ideal, clean and static contact to an undoped sheet, unlike a metal that is evaporated straight onto one. The free sheet's edges are moved rigidly, which leaves out the contact's screening of the gap and the mixing of their states. Barriers read from transistors can be far lower. Only pure Fe, Co and Ni have spin, and no charge density wave is looked for, though a contact's free top layer can relax into one. The sheet can shift one thin slab's work function by up to about 0.3 eV.", "definitions": "The electron barrier is the sheet's conduction edge less the Fermi level, and the hole barrier the Fermi level less its valence edge. The spacing is between the two facing planes of atoms. The work of separation parts the two without letting either relax.", "free_sheet": {"structure": "honeycomb", "lattice_A": [2.499, 2.499], "ionisation_energy_eV": 6.576, "electron_affinity_eV": 0.955}, "values": {"electron_barrier_eV": 3.435, "hole_barrier_eV": 2.185, "work_function_of_slab_underside_eV": 4.632, "vacuum_level_change_on_adding_sheet_eV": -0.191, "rigid_work_of_separation_J_per_m2": 0.255, "spacing_between_outer_planes_A": 3.489}, "cells": [{"contact_thickness": "2 layers", "contact_strains": [0.0279, -0.0413], "area_A2": 108.2, "weight": 0.665, "values": {"electron_barrier_eV": 3.378, "hole_barrier_eV": 2.243, "work_function_of_slab_underside_eV": 4.561, "vacuum_level_change_on_adding_sheet_eV": -0.178, "rigid_work_of_separation_J_per_m2": 0.258, "spacing_between_outer_planes_A": 3.492}, "largest_force_eV_per_A": 0.017, "structure_from_learned_potential": {"cell_A": [[-2.499, 8.658, 0.0], [-12.497, 0.0, 0.0], [0.0, 0.0, 29.165]], "symbols": ["B", "N", "B", "N", "B", "N", "B", "N", "B", "N", "B", "N", "B", "N", "B", "N", "B", "N", "B", "N", "B", "N", "B", "N", "B", "N", "B", "N", "B", "N", "B", "N", "B", "N", "B", "N", "B", "N", "B", "N", "Te", "Te", "Te", "Te", "Te", "Te", "Te", "Te", "Te", "Te", "W", "W", "W", "W", "W", "W", "W", "W", "W", "W", "Te", "Te", "Te", "Te", "Te", "Te", "Te", "Te", "Te", "Te", "Te", "Te", "Te", "Te", "Te", "Te", "Te", "Te", "Te", "Te", "W", "W", "W", "W", "W", "W", "W", "W", "W", "W", "Te", "Te", "Te", "Te", "Te", "Te", "Te", "Te", "Te", "Te"], "positions_A": [[-19.781, 5.852, 22.131], [-19.782, 7.294, 22.11], [-21.031, 8.016, 22.108], [-21.031, 9.46, 22.116], [-22.282, 10.179, 22.121], [-22.281, 11.623, 22.154], [-23.531, 12.345, 22.146], [-23.53, 13.789, 22.159], [-17.282, 5.851, 22.125], [-17.282, 7.294, 22.123], [-18.532, 8.014, 22.129], [-18.532, 9.458, 22.165], [-19.782, 10.179, 22.149], [-19.78, 11.623, 22.152], [-21.031, 12.346, 22.154], [-21.031, 13.788, 22.133], [-14.783, 5.85, 22.133], [-14.782, 7.294, 22.148], [-16.032, 8.014, 22.144], [-16.032, 9.459, 22.143], [-17.282, 10.18, 22.151], [-17.282, 11.623, 22.126], [-18.53, 12.346, 22.134], [-18.532, 13.788, 22.131], [-12.283, 5.851, 22.152], [-12.282, 7.295, 22.162], [-13.532, 8.017, 22.14], [-13.533, 9.459, 22.106], [-14.782, 10.181, 22.118], [-14.783, 11.624, 22.116], [-16.032, 12.344, 22.117], [-16.032, 13.788, 22.126], [-9.783, 5.852, 22.146], [-9.784, 7.294, 22.121], [-11.033, 8.017, 22.126], [-11.033, 9.459, 22.102], [-12.283, 10.18, 22.099], [-12.283, 11.624, 22.113], [-13.533, 12.344, 22.123], [-13.533, 13.788, 22.144], [-0.368, -0.448, 18.657], [-3.355, 1.346, 18.736], [-6.31, 3.068, 18.746], [-9.391, 4.736, 18.668], [-12.309, 6.522, 18.739], [-3.052, 4.797, 18.194], [-6.123, 6.527, 18.1], [-6.592, -0.406, 18.167], [-9.544, 1.316, 18.159], [-12.612, 3.036, 18.075], [-14.071, 6.764, 16.736], [-2.251, -0.057, 16.73], [-5.176, 1.617, 16.747], [-8.082, 3.335, 16.753], [-11.242, 5.103, 16.705], [-11.776, 0.824, 16.544], [-2.465, 2.665, 16.533], [-5.288, 4.323, 16.569], [-8.459, 6.1, 16.533], [-11.36, 7.816, 16.531], [-3.921, 6.385, 15.202], [-6.993, 8.105, 15.133], [-7.444, 1.174, 15.13], [-10.408, 2.895, 15.185], [-13.477, 4.622, 15.087], [-13.171, 8.082, 14.53], [-1.162, 1.215, 14.616], [-4.227, 2.899, 14.525], [-7.149, 4.69, 14.615], [-10.219, 6.361, 14.524], [-2.079, 6.19, 11.187], [-5.078, 7.922, 11.187], [-5.578, 0.995, 11.187], [-8.577, 2.727, 11.187], [-11.577, 4.459, 11.187], [-11.846, 0.966, 10.594], [-2.349, 2.698, 10.594], [-5.348, 4.429, 10.594], [-8.347, 6.161, 10.594], [-11.346, 7.893, 10.594], [-3.235, 7.567, 9.193], [-3.734, 0.64, 9.193], [-6.734, 2.372, 9.193], [-9.733, 4.104, 9.193], [-12.732, 5.835, 9.193], [-2.978, 4.856, 8.993], [-5.977, 6.587, 8.993], [-8.977, 8.319, 8.993], [-9.476, 1.392, 8.993], [-12.476, 3.124, 8.993], [-13.362, 7.993, 7.592], [-1.364, 1.067, 7.592], [-4.364, 2.798, 7.592], [-7.363, 4.53, 7.592], [-10.362, 6.262, 7.592], [-4.136, 6.228, 7.0], [-7.136, 7.96, 7.0], [-7.636, 1.033, 7.0], [-10.635, 2.765, 7.0], [-13.634, 4.496, 7.0]]}, "structure_after_dft": {"cell_A": [[-2.499, 8.658, 0.0], [-12.497, 0.0, 0.0], [0.0, 0.0, 29.165]], "symbols": ["B", "N", "B", "N", "B", "N", "B", "N", "B", "N", "B", "N", "B", "N", "B", "N", "B", "N", "B", "N", "B", "N", "B", "N", "B", "N", "B", "N", "B", "N", "B", "N", "B", "N", "B", "N", "B", "N", "B", "N", "Te", "Te", "Te", "Te", "Te", "Te", "Te", "Te", "Te", "Te", "W", "W", "W", "W", "W", "W", "W", "W", "W", "W", "Te", "Te", "Te", "Te", "Te", "Te", "Te", "Te", "Te", "Te", "Te", "Te", "Te", "Te", "Te", "Te", "Te", "Te", "Te", "Te", "W", "W", "W", "W", "W", "W", "W", "W", "W", "W", "Te", "Te", "Te", "Te", "Te", "Te", "Te", "Te", "Te", "Te"], "positions_A": [[-19.778, 5.865, 22.084], [-19.779, 7.308, 22.064], [-21.028, 8.03, 22.059], [-21.028, 9.473, 22.065], [-22.278, 10.193, 22.066], [-22.278, 11.637, 22.086], [-23.528, 12.359, 22.089], [-23.527, 13.802, 22.114], [-17.279, 5.865, 22.063], [-17.279, 7.308, 22.066], [-18.529, 8.029, 22.07], [-18.529, 9.472, 22.096], [-19.779, 10.193, 22.083], [-19.778, 11.637, 22.085], [-21.028, 12.359, 22.086], [-21.028, 13.801, 22.079], [-14.78, 5.864, 22.066], [-14.78, 7.308, 22.082], [-16.03, 8.029, 22.078], [-16.03, 9.473, 22.086], [-17.28, 10.194, 22.09], [-17.279, 11.637, 22.078], [-18.528, 12.359, 22.074], [-18.529, 13.802, 22.067], [-12.281, 5.865, 22.085], [-12.28, 7.308, 22.116], [-13.53, 8.03, 22.092], [-13.53, 9.472, 22.068], [-14.779, 10.195, 22.071], [-14.78, 11.637, 22.068], [-16.029, 12.358, 22.063], [-16.029, 13.802, 22.064], [-9.78, 5.865, 22.089], [-9.781, 7.308, 22.072], [-11.031, 8.03, 22.082], [-11.03, 9.472, 22.064], [-12.28, 10.194, 22.057], [-12.28, 11.638, 22.062], [-13.53, 12.358, 22.062], [-13.53, 13.802, 22.073], [-0.09, -0.053, 18.585], [-3.088, 1.684, 18.586], [-6.092, 3.41, 18.585], [-9.097, 5.14, 18.582], [-12.088, 6.871, 18.583], [-2.787, 5.172, 18.001], [-5.788, 6.903, 18.004], [-6.286, -0.025, 18.002], [-9.286, 1.706, 18.001], [-12.285, 3.442, 17.999], [-13.893, 7.199, 16.608], [-1.896, 0.274, 16.61], [-4.894, 2.005, 16.61], [-7.895, 3.737, 16.608], [-10.896, 5.469, 16.603], [-11.62, 1.256, 16.411], [-2.121, 2.989, 16.411], [-5.122, 4.72, 16.413], [-8.121, 6.45, 16.412], [-11.119, 8.182, 16.411], [-3.727, 6.746, 15.043], [-6.724, 8.478, 15.044], [-7.224, 1.551, 15.043], [-10.224, 3.282, 15.04], [-13.224, 5.014, 15.038], [-12.922, 8.509, 14.427], [-0.926, 1.581, 14.428], [-3.925, 3.314, 14.429], [-6.923, 5.045, 14.428], [-9.921, 6.779, 14.425], [-2.079, 6.19, 11.378], [-5.078, 7.922, 11.378], [-5.578, 0.995, 11.378], [-8.577, 2.727, 11.378], [-11.577, 4.459, 11.378], [-11.846, 0.966, 10.754], [-2.349, 2.698, 10.754], [-5.348, 4.429, 10.754], [-8.347, 6.161, 10.754], [-11.346, 7.893, 10.754], [-3.235, 7.567, 9.392], [-3.734, 0.64, 9.392], [-6.734, 2.372, 9.392], [-9.733, 4.104, 9.392], [-12.732, 5.835, 9.392], [-2.978, 4.856, 9.182], [-5.977, 6.587, 9.182], [-8.977, 8.319, 9.182], [-9.476, 1.392, 9.182], [-12.476, 3.124, 9.182], [-13.362, 7.993, 7.807], [-1.364, 1.067, 7.807], [-4.364, 2.798, 7.807], [-7.363, 4.53, 7.807], [-10.362, 6.262, 7.807], [-4.136, 6.228, 7.202], [-7.136, 7.96, 7.202], [-7.636, 1.033, 7.202], [-10.635, 2.765, 7.202], [-13.634, 4.496, 7.202]]}}, {"contact_thickness": "2 layers", "contact_strains": [0.0312, -0.0046], "area_A2": 135.25, "weight": 0.335, "values": {"electron_barrier_eV": 3.55, "hole_barrier_eV": 2.071, "work_function_of_slab_underside_eV": 4.772, "vacuum_level_change_on_adding_sheet_eV": -0.217, "rigid_work_of_separation_J_per_m2": 0.248, "spacing_between_outer_planes_A": 3.484}, "largest_force_eV_per_A": 0.034, "structure_from_learned_potential": {"cell_A": [[12.497, 0.0, 0.0], [-6.249, 10.823, 0.0], [0.0, 0.0, 28.87]], "symbols": ["B", "N", "B", "N", "B", "N", "B", "N", "B", "N", "B", "N", "B", "N", "B", "N", "B", "N", "B", "N", "B", "N", "B", "N", "B", "N", "B", "N", "B", "N", "B", "N", "B", "N", "B", "N", "B", "N", "B", "N", "B", "N", "B", "N", "B", "N", "B", "N", "B", "N", "Te", "Te", "Te", "Te", "Te", "Te", "Te", "Te", "Te", "Te", "Te", "Te", "W", "W", "W", "W", "W", "W", "W", "W", "W", "W", "W", "W", "Te", "Te", "Te", "Te", "Te", "Te", "Te", "Te", "Te", "Te", "Te", "Te", "Te", "Te", "Te", "Te", "Te", "Te", "Te", "Te", "Te", "Te", "Te", "Te", "W", "W", "W", "W", "W", "W", "W", "W", "W", "W", "W", "W", "Te", "Te", "Te", "Te", "Te", "Te", "Te", "Te", "Te", "Te", "Te", "Te"], "positions_A": [[5.392, 4.089, 21.844], [5.392, 5.532, 21.849], [4.142, 6.254, 21.83], [4.143, 7.697, 21.82], [2.892, 8.418, 21.806], [2.892, 9.861, 21.809], [1.644, 10.583, 21.824], [1.642, 12.025, 21.807], [0.394, 12.748, 21.836], [0.394, 14.191, 21.846], [7.893, 4.089, 21.817], [7.891, 5.532, 21.826], [6.643, 6.253, 21.856], [6.642, 7.698, 21.87], [5.392, 8.419, 21.85], [5.392, 9.862, 21.841], [4.141, 10.583, 21.811], [4.143, 12.026, 21.796], [2.892, 12.748, 21.787], [2.892, 14.191, 21.793], [10.389, 4.089, 21.821], [10.391, 5.532, 21.815], [9.141, 6.254, 21.811], [9.141, 7.697, 21.812], [7.893, 8.419, 21.834], [7.892, 9.862, 21.83], [6.642, 10.583, 21.842], [6.642, 12.027, 21.847], [5.391, 12.747, 21.838], [5.391, 14.191, 21.863], [12.891, 4.089, 21.86], [12.89, 5.533, 21.842], [11.639, 6.254, 21.84], [11.639, 7.697, 21.853], [10.389, 8.418, 21.831], [10.39, 9.862, 21.838], [9.14, 10.583, 21.83], [9.141, 12.026, 21.837], [7.892, 12.748, 21.843], [7.892, 14.191, 21.847], [15.39, 4.09, 21.83], [15.39, 5.532, 21.826], [14.141, 6.254, 21.823], [14.139, 7.696, 21.813], [12.89, 8.418, 21.844], [12.89, 9.862, 21.859], [11.64, 10.582, 21.861], [11.64, 12.027, 21.854], [10.39, 12.747, 21.837], [10.391, 14.191, 21.828], [6.039, -0.006, 18.472], [-0.332, 0.024, 18.354], [5.917, 3.638, 18.352], [-0.212, 3.592, 18.469], [6.018, 7.2, 18.47], [-0.314, 7.242, 18.359], [-3.406, 9.061, 17.782], [2.905, 8.977, 17.867], [2.906, 1.769, 17.872], [9.091, 1.847, 17.769], [2.842, 5.452, 17.756], [-3.341, 5.375, 17.883], [-0.89, 9.139, 16.448], [5.412, 8.917, 16.488], [5.414, 1.705, 16.49], [-0.891, 1.918, 16.439], [5.356, 5.529, 16.436], [-0.832, 5.312, 16.493], [7.637, -0.097, 16.283], [1.327, 0.124, 16.243], [7.576, 3.737, 16.243], [1.387, 3.506, 16.276], [7.637, 7.117, 16.291], [1.323, 7.339, 16.233], [3.832, 0.059, 14.883], [10.149, -0.027, 14.972], [3.901, 3.579, 14.972], [10.081, 3.67, 14.881], [3.831, 7.275, 14.871], [-2.348, 7.191, 14.984], [0.711, 9.057, 14.246], [7.076, 9.012, 14.382], [7.071, 1.804, 14.38], [0.716, 1.832, 14.244], [6.971, 5.45, 14.248], [0.816, 5.405, 14.373], [-1.927, 9.019, 11.124], [4.322, 9.019, 11.124], [4.322, 1.804, 11.124], [10.57, 1.804, 11.124], [4.322, 5.411, 11.124], [-1.927, 5.411, 11.124], [7.411, 0.0, 10.506], [1.162, 0.0, 10.506], [7.411, 3.608, 10.506], [1.162, 3.608, 10.506], [7.411, 7.215, 10.506], [1.162, 7.215, 10.506], [4.936, 0.0, 9.169], [11.184, 0.0, 9.169], [4.936, 3.608, 9.169], [-1.313, 3.608, 9.169], [4.936, 7.215, 9.169], [-1.313, 7.215, 9.169], [-3.533, 9.019, 8.953], [2.716, 9.019, 8.953], [2.716, 1.804, 8.953], [8.964, 1.804, 8.953], [2.716, 5.411, 8.953], [8.964, 5.411, 8.953], [0.242, 9.019, 7.604], [6.49, 9.019, 7.604], [6.49, 1.804, 7.604], [0.242, 1.804, 7.604], [6.49, 5.411, 7.604], [0.242, 5.411, 7.604], [3.325, 0.0, 7.0], [9.574, 0.0, 7.0], [3.325, 3.608, 7.0], [9.574, 3.608, 7.0], [3.325, 7.215, 7.0], [-2.923, 7.215, 7.0]]}, "structure_after_dft": {"cell_A": [[12.497, 0.0, 0.0], [-6.249, 10.823, 0.0], [0.0, 0.0, 28.87]], "symbols": ["B", "N", "B", "N", "B", "N", "B", "N", "B", "N", "B", "N", "B", "N", "B", "N", "B", "N", "B", "N", "B", "N", "B", "N", "B", "N", "B", "N", "B", "N", "B", "N", "B", "N", "B", "N", "B", "N", "B", "N", "B", "N", "B", "N", "B", "N", "B", "N", "B", "N", "Te", "Te", "Te", "Te", "Te", "Te", "Te", "Te", "Te", "Te", "Te", "Te", "W", "W", "W", "W", "W", "W", "W", "W", "W", "W", "W", "W", "Te", "Te", "Te", "Te", "Te", "Te", "Te", "Te", "Te", "Te", "Te", "Te", "Te", "Te", "Te", "Te", "Te", "Te", "Te", "Te", "Te", "Te", "Te", "Te", "W", "W", "W", "W", "W", "W", "W", "W", "W", "W", "W", "W", "Te", "Te", "Te", "Te", "Te", "Te", "Te", "Te", "Te", "Te", "Te", "Te"], "positions_A": [[5.393, 4.088, 21.809], [5.393, 5.532, 21.799], [4.142, 6.253, 21.785], [4.143, 7.696, 21.783], [2.893, 8.418, 21.775], [2.893, 9.861, 21.783], [1.644, 10.582, 21.791], [1.643, 12.025, 21.788], [0.395, 12.747, 21.812], [0.395, 14.19, 21.835], [7.893, 4.089, 21.802], [7.892, 5.532, 21.796], [6.643, 6.254, 21.81], [6.643, 7.697, 21.83], [5.393, 8.418, 21.811], [5.393, 9.861, 21.813], [4.142, 10.582, 21.79], [4.143, 12.025, 21.784], [2.893, 12.747, 21.777], [2.893, 14.19, 21.784], [10.391, 4.089, 21.798], [10.392, 5.532, 21.789], [9.142, 6.253, 21.783], [9.142, 7.696, 21.788], [7.893, 8.418, 21.802], [7.892, 9.861, 21.796], [6.643, 10.582, 21.807], [6.643, 12.026, 21.808], [5.392, 12.747, 21.809], [5.392, 14.19, 21.829], [12.891, 4.088, 21.808], [12.891, 5.532, 21.798], [11.641, 6.254, 21.805], [11.641, 7.697, 21.824], [10.391, 8.418, 21.798], [10.392, 9.861, 21.79], [9.142, 10.583, 21.784], [9.142, 12.025, 21.788], [7.893, 12.747, 21.791], [7.892, 14.19, 21.79], [15.39, 4.09, 21.781], [15.39, 5.532, 21.786], [14.142, 6.253, 21.784], [14.14, 7.696, 21.784], [12.891, 8.418, 21.809], [12.891, 9.86, 21.814], [11.641, 10.582, 21.805], [11.641, 12.026, 21.805], [10.391, 12.747, 21.79], [10.392, 14.19, 21.788], [6.045, 0.004, 18.314], [-0.196, -0.002, 18.318], [6.048, 3.611, 18.314], [-0.195, 3.608, 18.312], [6.042, 7.211, 18.313], [-0.191, 7.211, 18.314], [-3.275, 9.02, 17.726], [2.969, 9.022, 17.719], [2.97, 1.812, 17.718], [9.223, 1.804, 17.727], [2.972, 5.412, 17.719], [-3.277, 5.414, 17.722], [-0.78, 9.018, 16.374], [5.466, 9.022, 16.373], [5.465, 1.811, 16.37], [-0.781, 1.8, 16.374], [5.466, 5.41, 16.368], [-0.784, 5.412, 16.369], [7.682, 0.005, 16.155], [1.437, 0.0, 16.156], [7.685, 3.604, 16.155], [1.433, 3.612, 16.148], [7.682, 7.217, 16.156], [1.437, 7.215, 16.151], [3.93, -0.003, 14.84], [10.175, 0.001, 14.837], [3.926, 3.61, 14.83], [10.179, 3.602, 14.84], [3.931, 7.214, 14.836], [-2.322, 7.217, 14.838], [0.854, 9.022, 14.206], [7.1, 9.021, 14.206], [7.099, 1.806, 14.203], [0.854, 1.803, 14.205], [7.108, 5.411, 14.206], [0.848, 5.416, 14.2], [-1.927, 9.019, 11.27], [4.322, 9.019, 11.27], [4.322, 1.804, 11.27], [10.57, 1.804, 11.27], [4.322, 5.411, 11.27], [-1.927, 5.411, 11.27], [7.411, 0.0, 10.637], [1.162, 0.0, 10.637], [7.411, 3.608, 10.637], [1.162, 3.608, 10.637], [7.411, 7.215, 10.637], [1.162, 7.215, 10.637], [4.936, 0.0, 9.326], [11.184, 0.0, 9.326], [4.936, 3.608, 9.326], [-1.313, 3.608, 9.326], [4.936, 7.215, 9.326], [-1.313, 7.215, 9.326], [-3.533, 9.019, 9.096], [2.716, 9.019, 9.096], [2.716, 1.804, 9.096], [8.964, 1.804, 9.096], [2.716, 5.411, 9.096], [8.964, 5.411, 9.096], [0.242, 9.019, 7.76], [6.49, 9.019, 7.76], [6.49, 1.804, 7.76], [0.242, 1.804, 7.76], [6.49, 5.411, 7.76], [0.242, 5.411, 7.76], [3.325, 0.0, 7.154], [9.574, 0.0, 7.154], [3.325, 3.608, 7.154], [9.574, 3.608, 7.154], [3.325, 7.215, 7.154], [-2.923, 7.215, 7.154]]}}], "run_times": ["starting structure from the learned potential PET-MAD, 2 runs (100 to 122 atoms): 42 to 96 s each on 16 vCPUs (Intel Xeon).", "r²SCAN+rVV10 relaxation in our DFT code, 2 runs (100 to 122 atoms): 557 to 617 s each on 60 vCPUs (AMD EPYC).", "r²SCAN+rVV10 single point in our DFT code, 2 runs (100 to 122 atoms): 105 to 246 s each on 60 vCPUs (AMD EPYC).", "r²SCAN+rVV10 single points on the whole and its two parts in our DFT code, 2 runs (100 to 122 atoms): 109 to 347 s each on 60 vCPUs (AMD EPYC)."]}